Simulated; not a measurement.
{"formula": "Tl3NdY2Se6", "space_group": "C2/m", "property": "refractive index and optical absorption", "method": {"name": "r²SCAN+rVV10 by independent particles, moved to HSE06's gap, without excitons, local fields, phonons or spin–orbit coupling", "program": "our DFT code", "known_error": "We have no test with 4f electrons held in the core, and in our tests on 54 other crystals with direct gaps over 1.2 eV, it missed the refractive index measured below the gap by 3% on average."}, "notes": ["If p, d or f levels of Tl form a band edge, spin–orbit coupling mixes them, which can brighten a weak or forbidden transition, though not one that parity forbids. The 4f electrons of Nd are held in the core, so every transition from or to them is missing, and the real crystal can absorb light below these onsets.", "The onsets share the error of HSE06's gap. In our tests on six semiconductors with 4f electrons in the core, HSE06's gap was narrower than the measured one, mostly an edge of absorption, by 0.35 eV on average and by up to 0.6.", "Coordinates of k are in the reciprocal axes of the conventional cell.", "The remaining notes are on the crystal's structure and ground state.", "Nd is calculated as trivalent, with its 4f electrons held in the core, so their moment and levels are left out. Its PAW file is pslibrary's, regenerated with an added f projector that was set by agreement with VASP.", "The gap in r²SCAN+rVV10 is typically 20 to 30% too narrow, by our tests.", "The ground state's values with spin–orbit coupling are our DFT code's without it, plus the changes that VASP finds in r²SCAN, since our DFT code can't add it with our PAW files that hold 4f electrons in the core."], "caution": "Some of these results are doubtful; see the notes after them.", "values": {"refractive_index_at_long_wavelengths": 2.72, "electronic_permittivity": 7.43, "refractive_index_at_589_nm": 2.98, "refractive_index_at_589_nm_by_polarisation": {"along b": 2.95, "along a": 2.95, "perpendicular to the ab plane": 3.06}, "birefringence_at_long_wavelengths": 0.081, "birefringence_at_589_nm": 0.106, "abbe_number": null, "onset_of_direct_absorption_at_1_per_μm_eV": 2.78, "onset_above_band_gap_eV": 1.05, "onset_of_direct_absorption_at_10_per_μm_eV": 3.45, "direct_absorption_at_589_nm_per_μm": 0, "efficiency_of_an_ideal_solar_cell_0.5_μm_thick_by_direct_absorption_percent": 4.5}, "structure": {"cell": {"a": 7.254, "b": 12.56, "c": 8.053, "beta": 107.47}, "sites": [["Tl", "2a", 0, 0, 0], ["Tl", "4g", 0, 0.3355, 0], ["Nd", "2d", 0, 0.5, 0.5], ["Y", "4h", 0, 0.1669, 0.5], ["Se", "4i", 0.2273, 0, 0.7071], ["Se", "8j", 0.2405, 0.3292, 0.7094]], "relaxed_in": "r²SCAN+rVV10", "starting_structure": "a calculated one from the Alexandria database"}, "ground_state": {"method": "r²SCAN+rVV10", "program": "our DFT code", "energy_above_hull_meV_per_atom": 2, "magnetic_order_without_4f_moments": "none"}, "notes_on_the_results": {"notes": ["Every transition is moved up by 0.29 eV, which makes the least direct gap 2.21 eV, as in HSE06. The band gap in HSE06 is 1.73 eV, and without phonons nothing is absorbed between the two.", "The transition across r²SCAN+rVV10's least direct gap, at the zone-boundary point k = (0, 0, 0.5), is weak: its Kane energy 2|p|²/m is 0.08 eV, as a mean over polarisations. The first transition at that point whose mean Kane energy is 1 eV or more lies 1.12 eV higher.", "Direct absorption that is under 1 per μm, but can still matter in a thick piece, begins at the least direct gap of 2.21 eV.", "The polarisations' onsets lie close together: their spread, from where one reaches 1 per μm to where all do, is 0.07 eV.", "Up to 9 eV, the mean ε₂, smoothed by 0.1 eV, has peaks of 14 at 3.9 eV, 15 at 4.6 eV and 3.4 at 8.1 eV.", "The mean index rises by 0.2513 from 656 to 486 nm, for an Abbe number of 7.9, which doesn't count, since the crystal absorbs at or near those wavelengths.", "Sunlight (AM1.5G) offers 21.7 mA/cm² above the band gap of 1.73 eV, of which a film 500 nm thick on a mirror, with no reflection at its front, absorbs 3.5 by direct transitions. With only the radiative loss of a perfect absorber with that gap, a film's efficiency would be 4.5%. With so indirect a gap a real film also absorbs with a phonon's help, as silicon does, and could be far more efficient.", "Spin–orbit coupling, which is left out, narrows the least direct gap by an estimated 0.17 eV, and may move the onsets by as much. The absorption at 589 nm could then be much stronger."]}, "run_times": {"this_property": ["Our DFT code, HSE06 single point with band energies (12 atoms, 45 k-points, bands at 7 k-points): 4.9 min on 16 vCPUs (Intel Xeon).", "Our DFT code, r²SCAN+rVV10 single point with independent-particle optics (12 atoms, 48 k-points, 161 bands, k·p interpolation between the k-points): 4.5 min on 4 vCPUs (Intel Xeon).", "Our DFT code, r²SCAN+rVV10 single point with independent-particle optics (12 atoms, 48 k-points, 1 k-point for the optics, 38 empty bands): 65 s on 4 vCPUs (Intel Xeon).", "Together these used 1.7 vCPU-hours."]}}